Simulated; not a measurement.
{"conductor": "Ta (bcc)", "boundary": "Σ97 (5 5 12)[1-10] symmetric tilt boundary", "disorientation_deg": 60.7, "series": ["The resistance of grain boundaries in Ta (bcc): symmetric tilt about [1-10]", "The resistance of the Σ97 (5 5 12)[1-10] symmetric tilt boundary in cubic conductors"], "method": "Landauer transmission at zero bias between two semi-infinite perfect crystals, from plane-wave PAW DFT in our DFT code, in r²SCAN, PBEsol, LAK (the meta-GGA of Lebeda, Aschebrock and Kümmel) and PBEsol+SOC (with spin–orbit coupling), all on one structure. The junction's potential comes from a slab of 232 atoms, with about 15 Å or more of each crystal, k-points that span 38 Å or more, a Gaussian smearing of 0.1 eV and no search for lower electronic states. Each crystal's potential comes from a bulk run of its own. The plane waves fade out smoothly around 330 eV in r²SCAN, 300 eV in PBEsol, 570 eV in LAK and 300 eV in PBEsol+SOC. The conductance per area, G, is averaged over the electrons' energies at 300 K, with the atoms at rest, and is summed over 205 inequivalent k-points in r²SCAN, which the program refined. With G₁ and G₂ the perfect crystals' ballistic conductances, the specific resistance is 1/G − (1/G₁ + 1/G₂)/2, a formula that takes the arriving electrons' directions to be randomised. 1 fΩ m² is 10⁻¹⁵ Ω m². In r²SCAN, PBEsol, LAK and PBEsol+SOC we left out the program's second self-consistent run, at 300 K and on refined k-points.", "structure_found_by": "The clean boundary is flat, ordered and at 0 K. 1,426 trials on interatomic potentials, ranked by the learned potential PET-MAD, proposed its forms. r²SCAN relaxed the best in a periodic bicrystal, whose boundaries are about 13 Å apart, and this is the lowest that ended soundly, or the simplest that ties with it. It was then set between two perfect crystals at r²SCAN's lattice, which were held at the offset of that bicrystal's grains, and r²SCAN relaxed the 25 Å between them again, in a slab with about 7 Å or more of each.", "tests": "On 15 ordered grain boundaries in 11 conductors, 25 Å of each crystal in the slab changed the resistance by at most 0.5%. Relaxing a region about 10 Å thicker around each of those boundaries changed its resistance by at most 2%. As a second code, SIESTA with TBtrans repeated 200 of our smaller ordered boundaries in PBEsol, on the same structures and by the same formula. Of those, 95 had a guest, and 183 were drawn at random. It gave no result on 2 more. Our DFT code's whole resistance differed from SIESTA's by a median 1.3%, and by at most 20%.", "lab_check": "This method missed its lab check. As a share of what measured polycrystals show for each boundary crossed, which is itself uncertain by up to twofold, the median resistance of clean coincidence boundaries was about 90% in Al, 20% in Cu and 20% in Ni. Against less certain measurements it was about 50% in Au and 80% in Mo. Aluminium's coherent twin resisted 9 times as much as in its one measurement, in each of two programs. Earlier studies by this method missed too, as real boundaries in bulk metals resisted more than the calculated ones.", "doubts": ["Some of these results are doubtful; see the notes after them."], "results": {"r²SCAN": {"specific_resistance_fOhm_m2": 0.65, "conductance_per_fOhm_m2": 0.815, "perfect_crystal's_ballistic_conductance_per_fOhm_m2": 1.73, "percent_of_channels_reflected": 53.0, "program's_estimate_of_the_k_sum's_error_in_the_conductance_percent": 0.9}, "PBEsol": {"specific_resistance_fOhm_m2": 0.614, "conductance_per_fOhm_m2": 0.8503, "perfect_crystal's_ballistic_conductance_per_fOhm_m2": 1.78, "percent_of_channels_reflected": 52.2, "program's_estimate_of_the_k_sum's_error_in_the_conductance_percent": 0.8}, "LAK": {"specific_resistance_fOhm_m2": 0.698, "conductance_per_fOhm_m2": 0.7675, "perfect_crystal's_ballistic_conductance_per_fOhm_m2": 1.65, "percent_of_channels_reflected": 53.5, "program's_estimate_of_the_k_sum's_error_in_the_conductance_percent": 1.0}, "PBEsol+SOC": {"specific_resistance_fOhm_m2": 0.624, "conductance_per_fOhm_m2": 0.841, "perfect_crystal's_ballistic_conductance_per_fOhm_m2": 1.77, "percent_of_channels_reflected": 52.5, "program's_estimate_of_the_k_sum's_error_in_the_conductance_percent": 0.9}}, "range_across_methods_as_percent_of_their_mean": 12.9, "resistivity_that_one_such_boundary_across_a_line_every_10_nm_would_add_uOhm_cm": {"r²SCAN": 6.5, "PBEsol": 6.14, "LAK": 6.98, "PBEsol+SOC": 6.24}, "copper_calculated_likewise": {"boundary": "Σ5 (210)[001] symmetric tilt boundary", "specific_resistance_fOhm_m2": {"r²SCAN": 0.142, "PBEsol": 0.14, "LAK": 0.146}, "this_boundary's_over_that": {"r²SCAN": 4.6, "PBEsol": 4.4, "LAK": 4.8}}, "the_boundary": {"about": "In r²SCAN, for the clean boundary in the periodic bicrystal. A bond joins atoms within 3.99 Å. An atom is disturbed if its neighbours lie, as a root mean square, over a tenth of the shortest bond from their places in either grain. The grains are distorted even in their middles, so the bicrystal's two boundaries interact. ", "lattice_constants_A": [3.305, 3.305, 3.305], "energy_J_m2": 0.918, "excess_volume_A3_per_A2": 0.18, "repeat's_area_A2": 76.1, "the_boundary's_plane_is": "no mirror or glide plane", "disturbed_atoms_per_nm2": 30.2, "net_bonds_missing_per_nm2": 2.6, "shortest_distances_A": {"bicrystal": {"Ta–Ta": 2.52}, "bulk": {"Ta–Ta": 2.86}}}, "its_electrons": {"method": "r²SCAN", "percent_reflected_at_0.15_eV_below_the_Fermi_level_at_it_and_0.15_eV_above": [52, 53, 55], "least_and_most_Bader_charge_e": {"between_the_crystals": {"Ta": [-0.37, 0.37]}, "in_the_lower_crystal": {"Ta": 0.0}}}, "structure": {"repeat_in_the_plane_A": [[4.6737, 0.0, 0.0], [-2.3369, 16.2744, 0.0]], "lower_crystal": {"fills_the_heights_below_A": 0.73, "vectors_A": [[-4.6737, 0.0, 0.0], [-2.3369, -16.2744, 0.0], [0.0, -2.8522, 0.2373]], "atoms_A": [["Ta", 1.168, 12.529, 6.543]]}, "atoms_between_A": [["Ta", 1.168, 15.869, 0.85], ["Ta", 1.168, 13.022, 1.105], ["Ta", 1.168, 10.183, 1.331], ["Ta", 1.168, 7.334, 1.558], ["Ta", 1.168, 4.474, 1.788], ["Ta", 1.168, 1.612, 2.019], ["Ta", -1.168, 15.035, 2.29], ["Ta", -1.168, 12.197, 2.555], ["Ta", -1.168, 9.357, 2.767], ["Ta", 3.505, 6.502, 2.977], ["Ta", 3.505, 3.631, 3.188], ["Ta", 3.505, 0.756, 3.443], ["Ta", 1.168, 14.182, 3.734], ["Ta", 1.168, 11.358, 3.984], ["Ta", 1.168, 8.525, 4.186], ["Ta", 1.168, 5.666, 4.391], ["Ta", 1.168, 2.786, 4.59], ["Ta", -1.168, 16.189, 4.882], ["Ta", -1.168, 13.368, 5.203], ["Ta", -1.168, 10.537, 5.406], ["Ta", 3.505, 7.691, 5.593], ["Ta", 3.505, 4.822, 5.771], ["Ta", 3.505, 1.929, 5.999], ["Ta", 1.168, 15.343, 6.343], ["Ta", 1.168, 12.537, 6.658], ["Ta", 1.168, 9.709, 6.822], ["Ta", 1.168, 6.854, 6.991], ["Ta", 1.168, 3.97, 7.157], ["Ta", 1.168, 1.074, 7.421], ["Ta", -1.168, 14.515, 7.87], ["Ta", -1.168, 11.716, 8.09], ["Ta", -1.168, 8.88, 8.229], ["Ta", 3.505, 5.996, 8.368], ["Ta", 3.505, 3.086, 8.548], ["Ta", 3.505, 0.169, 8.888], ["Ta", 1.168, 13.671, 9.365], ["Ta", 1.168, 10.872, 9.51], ["Ta", 1.168, 8.01, 9.618], ["Ta", 1.168, 5.119, 9.732], ["Ta", 1.168, 2.228, 9.899], ["Ta", -1.168, 15.664, 10.576], ["Ta", -1.168, 12.845, 10.789], ["Ta", -1.168, 10.013, 10.886], ["Ta", 3.505, 7.14, 10.956], ["Ta", 3.505, 4.249, 11.053], ["Ta", 3.505, 1.301, 11.217], ["Ta", 1.168, 14.894, 12.11], ["Ta", 1.168, 12.097, 12.231], ["Ta", 1.168, 9.248, 12.29], ["Ta", 1.168, 6.364, 12.339], ["Ta", 1.168, 3.435, 12.433], ["Ta", 1.168, 0.31, 13.354], ["Ta", 3.505, 2.129, 13.6], ["Ta", -1.168, 13.714, 13.607], ["Ta", -1.168, 10.826, 13.634], ["Ta", 3.505, 7.93, 13.646], ["Ta", 3.505, 5.041, 13.671], ["Ta", 1.168, 5.894, 15.032], ["Ta", 1.168, 8.808, 15.053], ["Ta", 1.168, 14.579, 15.055], ["Ta", 1.168, 11.716, 15.066], ["Ta", 1.168, 2.881, 15.056], ["Ta", 3.505, 1.012, 15.954], ["Ta", 3.505, 3.924, 16.272], ["Ta", 3.505, 6.835, 16.313], ["Ta", -1.168, 9.743, 16.346], ["Ta", -1.168, 12.626, 16.404], ["Ta", -1.168, 15.467, 16.49], ["Ta", 1.168, 1.942, 17.508], ["Ta", 1.168, 4.862, 17.584], ["Ta", 1.168, 7.756, 17.664], ["Ta", 1.168, 10.65, 17.74], ["Ta", 1.168, 13.479, 17.816], ["Ta", 1.168, 16.218, 18.356], ["Ta", 3.505, 2.854, 18.81], ["Ta", 3.505, 5.764, 18.941], ["Ta", -1.168, 8.649, 19.029], ["Ta", -1.168, 11.495, 19.151], ["Ta", -1.168, 14.299, 19.304], ["Ta", 1.168, 0.816, 19.916], ["Ta", 1.168, 6.643, 20.303], ["Ta", 1.168, 3.743, 20.168], ["Ta", 1.168, 9.501, 20.43], ["Ta", 1.168, 12.321, 20.569], ["Ta", 1.168, 15.107, 20.889], ["Ta", 3.505, 1.691, 21.303], ["Ta", 3.505, 4.608, 21.532], ["Ta", 3.505, 7.49, 21.675], ["Ta", -1.168, 10.328, 21.849], ["Ta", -1.168, 13.136, 22.035], ["Ta", -1.168, 15.937, 22.406], ["Ta", 1.168, 2.547, 22.707], ["Ta", 1.168, 5.443, 22.902], ["Ta", 1.168, 8.309, 23.091], ["Ta", 1.168, 11.143, 23.272], ["Ta", 1.168, 13.951, 23.518], ["Ta", 3.505, 0.518, 23.835], ["Ta", 3.505, 3.41, 24.097], ["Ta", 3.505, 6.295, 24.288], ["Ta", -1.168, 9.15, 24.506], ["Ta", -1.168, 11.984, 24.715], ["Ta", -1.168, 14.802, 24.98], ["Ta", 1.168, 1.378, 25.257], ["Ta", 1.168, 4.248, 25.491], ["Ta", 1.168, 7.113, 25.714], ["Ta", 1.168, 9.962, 25.936]], "upper_crystal": {"fills_the_heights_above_A": 26.066, "vectors_A": [[4.6737, 0.0, 0.0], [2.3369, 16.2744, 0.0], [0.0, 2.8522, 0.2373]], "atoms_A": [["Ta", 1.168, 3.745, 20.016]]}}, "notes_on_the_results": {"doubts": ["The bicrystal in which it was searched was distorted even in its grains' middles, so thicker grains may have another form."]}, "run_times": ["r²SCAN relaxation between two leads, in our DFT code (165 atoms): 52 s on one H100.", "r²SCAN transmission in our DFT code (232 atoms): 10,892 s on 32 vCPUs (AMD EPYC 9755).", "PBEsol transmission in our DFT code (232 atoms): 458 s on one H100.", "transmission in our DFT code, with no result as it passed its time limit: 36,004 s on 32 vCPUs (Intel Xeon).", "LAK transmission in our DFT code (232 atoms): 529 s on one H100.", "PBEsol+SOC transmission in our DFT code (232 atoms): 3,073 s on one H100."]}